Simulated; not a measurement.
{"material": "rock-salt MgO, as a (111) film at +2% biaxial strain", "wanted": "its permittivity, soft modes and gap, as a capacitor's dielectric", "series": ["rock-salt MgO, as a (hkl) film at +2% biaxial strain: the film's plane changes", "rock-salt MgO, as a (111) film under biaxial strain: the strain changes"], "method": "Plane-wave PAW DFT in VASP 6.6.1 (a patched build, r10), at 0 K and without spin, in a neutral periodic cell, Mg₈O₈. It has a cutoff of 600 eV, mostly the GW potentials, a correction for Pulay stress, and 32 k-points, moved a quarter of a step off Γ. The learned potential PET-MAD searched for distortions from 33 shaken starts, and PBEsol relaxed its lowest minimum. Each functional relaxed the atoms and the lattice itself, and went on downhill wherever a vibration at Γ was unstable, alone or with a strain, whose stiffness was taken from the learned potential. So only distortions with this cell's period were tried. The film is a bulk cell with no surfaces, which can stretch and shear out of its plane. Its strain is counted from the stress-free cell's lattice in the same functional, made cubic at its own volume, and is positive in tension. Force constants are by central differences: along all 45 directions in PBEsol, and along the soft and polar ones (3 in r²SCAN+rVV10 and 3 in the LDA) in the others, with PBEsol's between the rest. Optical permittivities and Born charges are by perturbation theory, which VASP doesn't have for meta-GGAs. So each permittivity that is labelled r²SCAN+rVV10 has that functional's structure and forces, but PBEsol's optical part and Born charges on that structure. For fields of 1 MV/cm, the atoms are relaxed at fixed strain under the field's forces on their zero-field Born charges, with the symmetry that the field leaves. Gaps are on a finer mesh through Γ. A hybrid's is for the r²SCAN+rVV10 structure, as PBEsol's gap there plus the hybrid's change from it on a coarse mesh. The dielectric-dependent hybrid is PBE0 with its share of exact exchange set to 1 over PBEsol's mean optical permittivity there. G₀W₀'s gap is likewise PBEsol's plus its change, from PBEsol's orbitals in the primitive cell, with full-frequency screening and the basis extrapolated from cutoffs of 250 and 400 eV.", "definitions": "Permittivities are relative and at fixed strain, for one domain with classical ions at 0 K, and have no part from moving walls, hopping defects or carriers. a, b and c are the conventional axes of the ideal rock-salt structure, as this cell deforms them. Where it shears them, values along a, b and c are along the three perpendicular directions that lie nearest to them. A mean is a third of the trace. A numerical range is for every force constant being 0.1 eV/Å² stiffer or softer, and a permittivity is given as over a value where a direction that carries a dipole is too flat to resolve. The permittivity between two fields is the change in electric displacement over the change in field, each applied to the relaxed cell. An axis's soft mode is the lowest transverse vibration that gives at least a tenth of the ions' permittivity along it, or else the one that gives most. Where several give about a tenth, a slight change in the forces can change which that is. Even with no strain, a film's plane can split equal vibrations, and so their share. A negative frequency is an imaginary one. A polar distortion is one that allows a polarisation which the ions on their ideal sites wouldn't, and may be only a dopant's off-centring. Shifts are from the nearest ideal sites, less the anions' mean shift. Their polarisation has no part from the electrons, and includes that of the atoms that move around a dopant or vacancy, which isn't ferroelectricity. Space groups hold within 0.012 Å, and coordinations are Hoppe's effective ones. A cell's framework is the bonds of the cations on Mg's sites, up to 1.3 times each one's mean length. The cell counts as its phase while it keeps most of the ideal framework's bonds, gains few others, and keeps roughly its shape, so it may be tilted, distorted, or rebuilt around a dopant.", "known_errors": ["Against measurements, where the first method is judged by marks that were set beforehand. In these checks alone, a cell with any polar distortion counts as having a 1/ε of 0, since none of the measured crystals is ferroelectric.", "1/ε of rock-salt oxides at room temperature, in r²SCAN+rVV10, PBEsol and the LDA: 4 values are off by a mean 20%, 32% and 29%, or with signs −18%, −32% and −27% (mark 20%). That passes.", "1/ε between undoped oxides or their axes, in r²SCAN+rVV10, PBEsol and the LDA: 20 changes are off by 23%, 24% and 26% of their mean size (mark 50%); the sign is right in 20, 20 and 20 of 20 (mark 80%). That passes. Scored again afterwards, with each polar cell's own permittivity: 20 changes are off by 24%, 26% and 26% of their mean size; the sign is right in 20, 19 and 20 of 20.", "Anatase's soft mode under strain, with no measurement on strained rutile, in r²SCAN+rVV10, PBEsol and the LDA: 3 changes are off by 113%, 121% and 62% of their mean size (mark 50%); the sign is right in 3, 3 and 3 of 3 (mark 100%). That misses.", "The permittivity in a field has no check against measurements for such oxides.", "Undoped oxides' soft modes at room temperature, in r²SCAN+rVV10, PBEsol and the LDA: 11 values are off by a mean 17%, 27% and 15%, or with signs −14%, −27% and −9% (mark 15%). That misses.", "Lattice constants from rutile to RuO₂, IrO₂ and SnO₂, in r²SCAN+rVV10, PBEsol and the LDA: 6 changes are off by 10%, 17% and 16% of their mean size (mark 20%); the sign is right in 6, 6 and 6 of 6 (mark 100%). That passes.", "Undoped oxides' lattice constants at room temperature, in r²SCAN+rVV10, PBEsol and the LDA: 12 values are off by a mean 0.2%, 0.3% and 1.2%, or with signs −0.2%, −0.3% and −1.2% (mark 0.5%). That passes.", "Undoped oxides' optical permittivity, which for the first method is PBEsol's on its structure, in r²SCAN+rVV10, PBEsol and the LDA: 7 values are off by a mean 15%, 16% and 15%, or with signs 15%, 16% and 15% (mark 10%). That misses.", "Undoped oxides' gaps, mostly optical ones, in HSE06, the dielectric-dependent hybrid, r²SCAN+rVV10, PBEsol and the LDA: 18 values are off by a mean 8%, 6%, 29%, 42% and 40%, or with signs −2.6%, 3.0%, −29%, −42% and −40% (mark 10%); 11 changes are off by 38%, 20%, 38%, 48% and 43% of their mean size (mark 50%); the sign is right in 10, 11, 10, 9 and 10 of 11 (mark 80%). That passes.", "Measured films of about Mg₁₃Be₃O₁₆ have a permittivity of 18 (Lee and others), nearly twice MgO's, which this method misses: r²SCAN+rVV10 gives about 9.6, against MgO's 9.5.", "A finer k-mesh moved a soft mode's force constant by up to 0.1 eV/Å² in rutile, anatase and SrTiO₃, which is about 3% of a permittivity of 100, and 30% of one of 1,000. Equivalent axes can differ by as much. Four cases were repeated whole on finer meshes, which moved their gaps by under 1%.", "In the first 63 repeats in Quantum ESPRESSO, with other potentials, PBEsol's 1/ε differed by a median 3%. Soft crystals differed more: KTaO₃'s permittivity was about 330 here and 2,500 there, and BaO's 109 and 75.", "The learned potential slightly favours polar forms. Of the first 135 cells that were searched again from another seed, two ended lower, by 1 and 4 meV per formula unit. "], "static_permittivity_normal_to_the_film": {"r²SCAN+rVV10": 10.4, "PBEsol": 11.2, "LDA": 10.4}, "static_permittivity_along_a_b_c": {"r²SCAN+rVV10": [10.5, 10.5, 10.5], "PBEsol": [11.3, 11.3, 11.3], "LDA": [10.4, 10.4, 10.4]}, "mean_static_permittivity": {"r²SCAN+rVV10": 10.5, "PBEsol": 11.3, "LDA": 10.4}, "optical_permittivity_along_a_b_c": {"PBEsol on the r²SCAN+rVV10 structure": [3.2, 3.2, 3.2], "PBEsol": [3.22, 3.22, 3.22], "LDA": [3.15, 3.15, 3.15]}, "normal to the film": {"static_permittivity's_numerical_range": {"r²SCAN+rVV10": [10.3, 10.5], "PBEsol": [11.1, 11.3], "LDA": [10.3, 10.4]}, "permittivity_between_fields_of_±1_MV_per_cm": {"r²SCAN+rVV10": 10.4, "PBEsol": 11.2, "LDA": 10.4}, "polarisation_gained_in_each_field_uC_per_cm2": {"r²SCAN+rVV10": [0.83, 0.83], "PBEsol": [0.9, 0.9], "LDA": [0.83, 0.83]}, "energy_stored_in_each_field_J_per_cm3": {"r²SCAN+rVV10": [0.42, 0.42], "PBEsol": [0.45, 0.45], "LDA": [0.42, 0.42]}}, "soft_mode_along_a_b_c_per_cm": {"r²SCAN+rVV10": [379, 379, 379], "PBEsol": [359, 359, 359], "LDA": [381, 381, 381]}, "its_share_of_the_ions'_permittivity": {"r²SCAN+rVV10": [0.33, 0.33, 0.33], "PBEsol": [0.33, 0.33, 0.33], "LDA": [0.33, 0.33, 0.33]}, "the_cell's_lowest_and_highest_optical_vibration_per_cm": {"PBEsol": [251, 540]}, "gap_eV": {"r²SCAN+rVV10": 5.27, "PBEsol": 4.2, "LDA": 4.58, "HSE06": 6.18, "dielectric-dependent hybrid": 7.57, "G₀W₀": 7.27}, "dielectric-dependent_hybrid's_share_of_exact_exchange": 0.313, "space_group": {"r²SCAN+rVV10": "R-3m", "PBEsol": "R-3m", "LDA": "R-3m"}, "a_b_c_A": {"r²SCAN+rVV10": [4.233, 4.233, 4.233], "PBEsol": [4.257, 4.257, 4.257], "LDA": [4.207, 4.207, 4.207]}, "angles_deg": {"r²SCAN+rVV10": [91.0, 91.0, 91.0], "PBEsol": [91.0, 91.0, 91.0], "LDA": [91.0, 91.0, 91.0]}, "volume_per_formula_unit_A3": {"r²SCAN+rVV10": 18.96, "PBEsol": 19.28, "LDA": 18.6}, "mean_polar_shift_of_Mg_along_a_b_c_A": {"r²SCAN+rVV10": [0.0, 0.0, 0.0], "PBEsol": [0.0, 0.0, 0.0], "LDA": [0.0, 0.0, 0.0]}, "as_a_film": {"normal_along_a_b_c": [0.58, 0.58, 0.58], "mean_stress_in_the_plane_GPa": {"r²SCAN+rVV10": 7.9, "PBEsol": 7.3, "LDA": 7.8}, "energy_over_the_stress-free_cell_meV_per_formula_unit": {"r²SCAN+rVV10": 18.9, "PBEsol": 17.5, "LDA": 18.2}}, "what_explains_them_in_r²SCAN+rVV10": {"by_element": {"Mg": {"mean_bond_A": 2.117, "shortest_bond_A": 2.117, "coordination": 6.0, "largest_shift_A": 0.0, "mean_PBEsol_born_charge_along_a_b_c_e": [1.98, 1.98, 1.98]}, "O": {"largest_shift_A": 0.0, "mean_PBEsol_born_charge_along_a_b_c_e": [-1.98, -1.98, -1.98]}}, "framework's_bonds": {"ideal": 48, "lost": 0, "new": 0}, "valence_edge": {"over_the_mean_potential_at_the_oxygen_cores_eV": 121.45, "elements'_shares": {"O": 0.98}}, "conduction_edge": {"over_the_mean_potential_at_the_oxygen_cores_eV": 126.72, "elements'_shares": {"O": 0.51, "Mg": 0.49}}}, "changes": {"from": "rock-salt MgO, as a (111) film at 0% biaxial strain", "1000 over the static permittivity normal to the film": {"r²SCAN+rVV10": -9.6, "PBEsol": -9.3, "LDA": -9.7, "methods_agree_on_the_sign": "yes"}, "1000 over the mean static permittivity": {"r²SCAN+rVV10": -10.3, "PBEsol": -10.2, "LDA": -10.2, "methods_agree_on_the_sign": "yes"}, "the permittivity between fields of ±1 MV/cm normal to the film": {"r²SCAN+rVV10": 0.91, "PBEsol": 1.1, "LDA": 0.98, "methods_agree_on_the_sign": "yes"}, "the gap, in eV": {"r²SCAN+rVV10": -0.48, "PBEsol": -0.45, "LDA": -0.47, "HSE06": -0.48, "dielectric-dependent hybrid": -0.54, "methods_agree_on_the_sign": "yes"}}, "r²SCAN+rVV10_structure": {"cell_A": [[4.196, 4.196, -0.075], [4.196, -0.075, 4.196], [4.271, 0.0, -4.271]], "fractional_positions": {"Mg": "0.0000 0.0000 0.5000; 0.0000 0.0000 0.0000; 0.0000 0.5000 0.0000; 0.5000 0.0000 0.0000; 0.5000 0.0000 0.5000; 0.0000 0.5000 0.5000; 0.5000 0.5000 0.0000; 0.5000 0.5000 0.5000", "O": "0.0000 0.2500 0.2500; 0.5000 0.2500 0.7500; 0.0000 0.2500 0.7500; 0.5000 0.7500 0.2500; 0.0000 0.7500 0.7500; 0.5000 0.2500 0.2500; 0.0000 0.7500 0.2500; 0.5000 0.7500 0.7500"}}, "run_times": ["a search with the learned potential PET-MAD, 2 runs (16 atoms): 21 to 26 s each on 16 vCPUs (AMD EPYC, Intel Xeon).", "PBEsol relaxation in VASP, 4 runs (16 atoms): 24 to 52 s each on 16 vCPUs (AMD EPYC, Intel Xeon).", "PBEsol forces on displaced atoms in VASP, 2 runs (16 atoms): 86 to 188 s each on 16 vCPUs (AMD EPYC, Intel Xeon).", "r²SCAN+rVV10 relaxation in VASP, 2 runs (16 atoms): 252 to 439 s each on 16 vCPUs (AMD EPYC, Intel Xeon).", "PBEsol permittivity and Born charges by perturbation theory in VASP, 3 runs (16 atoms): 111 to 221 s each on 16 vCPUs (AMD EPYC, Intel Xeon).", "r²SCAN+rVV10 forces on displaced atoms in VASP, 3 runs (16 atoms): 154 to 427 s each on 16 vCPUs (AMD EPYC, Intel Xeon).", "r²SCAN+rVV10 relaxation under constant forces in VASP (16 atoms): 291 s on 16 vCPUs (Intel Xeon).", "r²SCAN+rVV10 levels on a fine mesh in VASP (16 atoms): 103 s on 16 vCPUs (AMD EPYC).", "PBEsol relaxation under constant forces in VASP (16 atoms): 96 s on 16 vCPUs (AMD EPYC).", "PBEsol levels on a fine mesh in VASP, 3 runs (16 atoms): 38 to 77 s each on 16 vCPUs (AMD EPYC, Intel Xeon).", "LDA relaxation in VASP, 2 runs (16 atoms): 36 to 78 s each on 16 vCPUs (AMD EPYC, Intel Xeon).", "LDA forces on displaced atoms in VASP, 2 runs (16 atoms): 42 to 134 s each on 16 vCPUs (AMD EPYC).", "LDA permittivity and Born charges by perturbation theory in VASP (16 atoms): 152 s on 16 vCPUs (AMD EPYC).", "LDA relaxation under constant forces in VASP (16 atoms): 48 s on 16 vCPUs (AMD EPYC).", "LDA levels on a fine mesh in VASP (16 atoms): 47 s on 16 vCPUs (AMD EPYC).", "HSE06 single point in VASP, 2 runs (16 atoms): 101 to 140 s each on 32 vCPUs (AMD EPYC).", "dielectric-dependent hybrid single point in VASP (16 atoms): 98 s on 32 vCPUs (AMD EPYC).", "PBEsol levels corrected by G₀W₀ in VASP (2 atoms): 108 s on 32 vCPUs (AMD EPYC)."]}